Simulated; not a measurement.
{"formula": "Zn4BeS5", "space_group": "I-4m2", "property": "point defect", "of": {"defect": "Li on Zn's site", "site": ["Zn", "4e", 0, 0, 0.1981]}, "method": {"name": "r²SCAN supercell at one k-point, searched from several starting structures in PBEsol, corrected for its size, and set against HSE06's band edges", "program": "VASP 6.6.1, with our DFT code for the band edges and the permittivity, and pydefect 0.10.1 for the correction", "known_error": "Twenty-four acceptors' levels were 0.26 eV from measured ones on average, and mostly too deep, and localised holes were up to 0.8 eV too deep; formation energies were 0.5 eV off for Schottky and Frenkel pairs, nearly all in halides, and a like calculation of neutral oxygen vacancies was 0.8 eV off."}, "notes": ["Charges from +1 to −1 were calculated, in a supercell of 90 atoms whose images lie 11.2 Å apart. There, at one mean-value k-point, away from Γ, VASP relaxed nine defect structures with PBEsol, and then, with r²SCAN, the best at each charge that the defect held. A relaxation stops, often at its first step in the second functional, once it is predicted to gain under 4 meV more in the first or 8 meV in the second, and that gain is counted. One that runs out of steps may have up to 50 meV left. The size correction (after Kumagai and Oba) uses a static permittivity of 8.2 to 8.5 by axis. Of two sites it is on the one that is lowest at a charge of −1, by 0.02 eV in PBEsol. Its other charges were started only there, and on another site its levels may differ.", "The remaining notes are on the crystal's structure and ground state.", "The gap in r²SCAN is typically 20 to 30% too narrow, by our tests."], "caution": "Some of these results are doubtful; see the notes after them.", "structure": {"cell": {"a": 3.726, "c": 26.625}, "sites": [["Zn", "4e", 0, 0, 0.1981], ["Zn", "4e", 0, 0, 0.4057], ["Be", "2a", 0, 0, 0], ["S", "2c", 0, 0.5, 0.25], ["S", "4f", 0, 0.5, 0.042], ["S", "4f", 0, 0.5, 0.6462]], "relaxed_in": "r²SCAN", "starting_structure": "a calculated one, made by putting other elements into a structure from the Materials Project or the Crystallography Open Database and relaxing it with the learned potential PET-OMat"}, "values": {"host_band_gap_eV": 3.75, "stable_charges": [0, -1], "further_charges_may_be_stable": true, "transition_levels": [{"charges": "0/-1", "above_valence_band_eV": 0.3, "below_conduction_band_eV": 3.45}], "formation_energy_with_fermi_level_at_valence_band_top_eV": {"+1": 1.44, "0": 1.24, "-1": 1.54}, "formation_energy_with_fermi_level_in_mid_gap_eV": -0.34, "growth_for_these_energies": {"favours_the_defect": "most", "chemical_potentials_from_elements_at_0_K_eV": {"Li": -2.27, "Zn": -1.96}, "in_equilibrium_with": ["the phases into which the crystal would decompose, in its place", "elemental S", "solid ZnS from the Materials Project", "solid Li₂S from the Materials Project"]}, "unpaired_electrons": {"0": 1, "-1": 0}}, "ground_state": {"method": "r²SCAN", "program": "our DFT code", "energy_above_hull_meV_per_atom": 22, "magnetic_order": "none"}, "notes_on_the_results": {"notes": ["Aligned by the mean electrostatic potential, HSE06's valence-band top lies 0.47 eV below r²SCAN's, and its conduction-band bottom 0.18 eV above r²SCAN's, whose gap is 3.11 eV with the supercell's settings. Unless it is said below, a deep level stays put while those edges move, so its depth changes by that edge's shift.", "At the level (0/−1) the hole is localised on a single S (one with 1 Li and 3 Zn neighbours), though it is at the point of spreading. Its energy is taken from the orbital that it empties, in the distorted cell with that orbital filled, since r²SCAN would spread it out, and moves with the valence-band top from r²SCAN to HSE06. In our tests holes that spread this far over their neighbours came out 0.2 to 0.3 eV too deep in a cell of the usual size. So this acceptor may really be shallow. It isn't known whether the defect can turn positive, since no starting structure put a second hole into the first one's distortion.", "At a charge of −1, it has 4 S at 2.34 Å, where Zn had 4 S at 2.32 Å. At a charge of 0 the defect has the localised hole. 35% of its orbital is on one S, with 23% in all on two more S nearby. The first S's 3 bonds to Zn, of 2.28 Å, lengthen by 0.04 Å, and its bond to Li, of 2.34 Å, lengthens by 0.37 Å. The S moves 0.22 Å relative to those neighbours.", "At a charge of +1 it or the atoms near it can rearrange, but the best such structure that was found misses being stable by 0.21 eV where it comes nearest: it has 4 S at 2.23 to 2.37 Å, where Zn had 4 S at 2.32 Å, and lies 0.4 Å off the site, and 2 S atoms have moved 0.9 Å off their sites, and two S have formed a bond of 2.13 Å.", "These energies put the crystal 22 meV per atom above its competing phases of other formulas, which is within the functional's error, so it is taken as level with them, which narrows the chemical potentials' range or fixes them.", "The following capture's numbers are only for information, and aren't settled, since the carrier is loosely trapped, and in GaN such a one's emission came out 0.8 eV too low. At a charge of 0 the defect can capture an electron from the conduction-band bottom, which frees 3.45 eV. The atoms then move, by 2.1 amu^½ Å in mass-weighted distance, and give 0.41 eV to phonons, so the emission peaks at 3.04 eV. Of that relaxation, 0.11 eV is the correction for the cell's size, mostly for the ions' polarisation beyond it. The motion and its forces are only those within the cell. By the forces that set off that motion, the phonons' mean energy is 33 meV, and so the Huang–Rhys factor is 12. That makes the band 0.27 eV wide at half its height in the cold, and 0.36 eV at 300 K. The two states' parabolas cross 5.7 eV up, which is the classical barrier to capture without light. Any error in HSE06's gap passes into these energies.", "With the Fermi level less than 2.21 eV below the conduction-band bottom its energy is below zero, so it would form until it had pushed the Fermi level back.", "Only the nearest neighbours are listed, so longer bonds may be left out. HSE06 often makes so wide a gap too narrow, by a few tenths of an eV or, in the widest, by over 2 eV, so levels may lie further from one edge or both than is given, and one just inside the true gap may be missed. The edges' error also passes into the formation energies of charged states, and of those with a shallow or localised carrier."]}, "run_times": {"this_property": ["Our DFT code, r²SCAN single point (10 atoms, 49 k-points): 4 s on 4 vCPUs (Intel Xeon 6975P-C).", "Our DFT code, HSE06 single point with band energies (10 atoms, 25 k-points, bands at 3 k-points): 27 s on 16 vCPUs (AMD EPYC).", "Our DFT code, r²SCAN single point with band energies (10 atoms, 144 k-points, bands at 4 k-points): 11 s on 4 vCPUs (AMD EPYC).", "Our DFT code, r²SCAN DFPT Γ-point phonons, permittivity and Born charges with their ground state (10 atoms, 49 k-points, further k-points of its own for the field's response): 24 s on 16 vCPUs (AMD EPYC).", "pydefect, finite-size charge corrections, 14 runs: 2 to 6 s each on 4 vCPUs (AMD EPYC), summing to 43 s.", "Its runs, timed or not, include those on the perfect crystal, and any on an element, but not those behind its hull of competing phases."]}}